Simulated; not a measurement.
{"material": "amorphous SiO₂/largely crystalline HfO₂ with an oxide layer of 75% Ge and 25% Ce", "family": "dipole layers between amorphous silica and largely crystalline hafnia", "design": {"dopant": "Ge", "codopant": "Ce", "share": 25}, "added_cations_1e14_per_cm2": {"Ce": 1.81, "Ge": 5.44}, "method": "Learned potentials made this structure. NEP89 quenched the two films, and PET-MAD relaxed them, and then, with every mass set to 25 u, melted the middle of the stack at 5000 K, held it at 3200 K for 4.5 ps, cooled it to 1400 K in 9 ps and then to 100 K, and relaxed it. r²SCAN at 500 eV (PAW, Γ point, dipole correction) then relaxed it for up to 12 steps, towards 0.12 eV/Å. Atoms tagged 0 stayed where the potentials put them, and those tagged 2 moved as one body. The undoped stacks' and crystalline oxides' values were calculated beforehand in the DFT code, with the same PAW files. A threshold shift is the vacuum step of a blank, which is the same stack with a layer of HfO₂, less this stack's.", "check_against_measurements": "This method missed its check: for six elements, differences between mean shifts were 0.32 V off, where 0.25 was allowed and predicting no change gives 0.44. That supports a large change's direction, and not its size. The other quantities are unchecked. No measured shift was compared for Ce. No measured shift was compared for Ge.", "limits": "There is no silicon channel, gate metal or fixed charge, and the layer was put at the interface by hand. The potentials have no explicit long-range electrostatics. PET-MAD's energies favour large dipoles more than r²SCAN's do, so it probably exaggerates differences between layers. The slab's free faces can set its gap. The melt's height is fixed by an assumed volume for each oxide, which the added thickness mostly repeats.", "note": "This is one small glass. Its step scatters from glass to glass by 0.6 to 1.2 V, depending on the layer, so only the mean of many is a prediction. A state's shares are as the DFT code divides it among the atoms, and another division would give other shares.", "zero_of_the_shifts": "The blank only adds HfO₂ to HfO₂, which should shift nothing, yet its vacuum step lies 0.26 ± 0.05 V from that of the stack with no layer, for an unknown cause. So the zero of these shifts is unsure by about that much, and those from the blank were mostly more negative than the measured ones.", "threshold_shift_of_all_cells_V": {"mean": -0.281, "standard_error": 0.07, "cells": 121, "mean_from_the_stack_with_no_layer": -0.006}, "r2SCAN": {"vacuum_step_hafnia_less_silica_eV": -0.55, "slab_gap_eV": 0.947, "highest_filled_state_shares": {"O": 0.95, "Si": 0.0, "Hf": 0.03, "Ge": 0.01, "Ce": 0.01}, "lowest_empty_state_shares": {"O": 0.04, "Si": 0.0, "Hf": 0.0, "Ge": 0.0, "Ce": 0.96}, "threshold_shift_V": 0.096, "largest_force_left_eV_per_angstrom": 0.288, "dopants": {"Ce": {"effective_coordination_number": 4.96, "oxygen_bond_angstrom": 2.244, "share_of_its_oxygens_on_Si": 0.18, "share_of_its_oxygens_on_Hf": 0.82}, "Ge": {"effective_coordination_number": 3.97, "oxygen_bond_angstrom": 1.75, "share_of_its_oxygens_on_Si": 0.25, "share_of_its_oxygens_on_Hf": 0.55}}, "Si_O_Si_bridges": 44, "oxygens_on_one_Si": 8, "O_O_bonds": 0}, "structure_from_the_learned_potentials": {"cell_angstrom": [10.5, 10.5, 30.0], "elements": "O O Si Si Si O O O Si O O Si O O Si O Si O Si Si O O O O O Si O Si O O O O Si O Si Si O O Si O O O O Si O O O O O O Si O O Si O O O O O O Si O Si O Si Si O O O Si Si O O O O O O O Hf O O Hf O Hf O Hf Hf O Hf O Hf Hf O O Hf O O O Hf O O O O O O Hf O O Hf O O Hf O O Hf O Hf O Hf O Hf Hf Hf O Hf O Hf O O O Hf O O O O O O O O O Hf O O Hf Ge O Ge O O O Ge O Ce O O O O O Ce O Ge O O O O Ge Ge O", "tags": "111000111001100110111010000111100000001000100111101011110011111010111000221111211121221112211211222122211221112111112111122122111212121122111112111111111111111111111111", "positions_angstrom": [[5.974, 9.231, 10.917], [10.033, 2.98, 12.292], [0.792, 6.302, 11.359], [5.177, 0.056, 7.143], [10.236, 8.836, 7.529], [8.065, 0.122, 8.842], [5.651, 2.542, 10.692], [1.651, 0.582, 10.911], [4.155, 2.621, 11.322], [1.141, 4.42, 7.922], [4.697, 5.555, 5.962], [2.406, 0.474, 12.344], [6.114, 9.937, 15.918], [2.021, 5.082, 5.558], [1.091, 3.98, 6.356], [1.76, 7.561, 11.553], [6.885, 8.996, 14.88], [6.965, 6.523, 7.106], [9.081, 10.057, 9.973], [5.03, 5.713, 9.515], [0.94, 5.953, 9.783], [5.476, 10.496, 8.706], [8.14, 6.826, 9.51], [4.266, 1.364, 6.744], [8.49, 2.088, 7.113], [3.159, 6.142, 6.088], [2.283, 10.496, 5.772], [5.067, 9.041, 9.587], [1.184, 5.205, 12.485], [3.02, 2.68, 10.15], [5.252, 7.363, 9.237], [9.384, 10.019, 6.733], [2.674, 8.983, 6.286], [4.204, 9.258, 6.863], [2.622, 1.268, 6.756], [8.585, 3.684, 6.769], [8.774, 4.814, 7.95], [2.877, 6.382, 7.675], [1.778, 1.707, 9.742], [6.706, 0.15, 6.536], [2.934, 7.616, 5.404], [1.292, 8.655, 7.117], [2.887, 9.483, 12.672], [8.154, 0.487, 7.264], [1.854, 2.555, 6.177], [8.602, 8.951, 11.03], [3.439, 5.325, 9.739], [3.775, 1.323, 12.218], [7.209, 3.663, 12.527], [9.471, 7.399, 7.336], [6.801, 3.672, 10.972], [7.084, 4.106, 6.178], [7.151, 7.106, 11.993], [9.595, 2.438, 10.817], [8.232, 3.213, 10.285], [6.023, 8.914, 13.532], [10.009, 3.853, 5.923], [5.543, 4.683, 8.326], [4.433, 7.452, 12.026], [9.731, 6.64, 11.616], [8.425, 7.352, 11.011], [6.075, 5.11, 10.637], [3.139, 8.342, 11.558], [2.164, 1.002, 8.316], [5.915, 8.145, 12.135], [2.068, 5.464, 8.738], [9.37, 0.833, 10.907], [3.509, 9.033, 10.105], [0.367, 2.539, 9.758], [8.352, 6.4, 7.968], [6.032, 5.204, 6.852], [10.206, 9.215, 9.109], [9.387, 3.358, 22.951], [1.881, 10.219, 22.332], [2.485, 5.025, 20.785], [5.017, 5.754, 21.682], [8.776, 1.26, 16.902], [0.289, 8.494, 20.271], [3.323, 8.619, 22.781], [1.656, 10.101, 18.897], [6.762, 0.83, 19.65], [8.7, 5.482, 19.202], [9.965, 8.703, 24.596], [5.942, 3.804, 21.692], [1.911, 1.624, 24.257], [3.092, 1.582, 22.594], [0.132, 8.955, 18.192], [2.993, 8.166, 20.8], [7.976, 3.01, 17.11], [4.14, 3.401, 22.747], [8.698, 1.44, 22.747], [0.586, 0.118, 20.671], [7.662, 7.289, 19.251], [6.822, 4.775, 23.492], [5.958, 10.462, 21.646], [5.105, 3.647, 19.792], [9.778, 7.053, 22.71], [7.224, 7.766, 24.522], [5.949, 6.639, 23.571], [1.584, 3.605, 18.743], [9.892, 10.194, 22.456], [1.516, 3.575, 22.458], [1.992, 8.67, 24.411], [7.582, 4.767, 20.831], [9.066, 3.584, 18.716], [0.638, 6.945, 24.171], [1.735, 6.834, 22.472], [1.938, 1.71, 20.817], [6.139, 7.329, 20.582], [4.485, 1.223, 20.88], [1.904, 5.05, 24.48], [4.778, 0.923, 16.095], [2.239, 6.489, 18.737], [3.049, 0.092, 15.538], [2.314, 3.484, 16.882], [9.906, 1.816, 21.026], [8.731, 5.262, 22.712], [4.915, 6.763, 19.047], [0.732, 3.336, 20.495], [5.054, 2.185, 14.612], [1.183, 6.751, 20.453], [3.035, 5.195, 22.772], [0.523, 3.407, 24.152], [0.973, 5.01, 16.253], [8.394, 8.562, 23.117], [9.907, 1.442, 24.439], [5.008, 1.708, 19.004], [10.191, 5.24, 20.77], [10.038, 7.228, 15.988], [7.391, 10.356, 23.115], [3.8, 5.161, 19.143], [9.928, 5.233, 24.492], [10.306, 6.729, 18.514], [5.408, 8.41, 22.334], [7.703, 9.14, 21.066], [9.534, 10.365, 19.289], [3.953, 6.786, 23.832], [4.319, 0.043, 23.019], [0.282, 10.108, 16.035], [7.453, 6.891, 22.17], [7.667, 9.625, 19.152], [6.851, 2.069, 22.107], [8.662, 9.108, 17.336], [0.699, 10.292, 24.045], [7.335, 4.292, 14.111], [3.754, 4.763, 17.27], [0.913, 6.536, 17.041], [1.37, 0.976, 13.504], [5.716, 4.838, 14.556], [8.154, 3.136, 15.116], [1.471, 0.686, 15.261], [4.583, 10.402, 18.005], [3.544, 8.73, 18.7], [8.322, 9.767, 14.575], [8.633, 5.513, 14.28], [8.092, 5.301, 17.104], [5.537, 9.123, 19.907], [2.798, 3.836, 14.747], [0.5, 3.879, 13.933], [3.61, 2.064, 17.431], [9.019, 10.308, 16.062], [4.132, 3.868, 12.359], [1.704, 8.122, 17.063], [7.158, 7.515, 15.481], [0.936, 2.278, 15.768], [8.496, 6.448, 15.804], [4.406, 3.715, 14.093], [6.182, 2.242, 17.348]]}, "structure_after_r2SCAN": {"cell_angstrom": [10.5, 10.5, 30.0], "elements": "O O Si Si Si O O O Si O O Si O O Si O Si O Si Si O O O O O Si O Si O O O O Si O Si Si O O Si O O O O Si O O O O O O Si O O Si O O O O O O Si O Si O Si Si O O O Si Si O O O O O O O Hf O O Hf O Hf O Hf Hf O Hf O Hf Hf O O Hf O O O Hf O O O O O O Hf O O Hf O O Hf O O Hf O Hf O Hf O Hf Hf Hf O Hf O Hf O O O Hf O O O O O O O O O Hf O O Hf Ge O Ge O O O Ge O Ce O O O O O Ce O Ge O O O O Ge Ge O", "tags": "111000111001100110111010000111100000001000100111101011110011111010111000221111211121221112211211222122211221112111112111122122111212121122111112111111111111111111111111", "positions_angstrom": [[5.985, 9.284, 10.926], [10.077, 3.026, 12.264], [0.793, 6.346, 11.356], [5.177, 0.056, 7.143], [10.236, 8.836, 7.529], [8.065, 0.122, 8.842], [5.663, 2.612, 10.66], [1.646, 0.664, 10.949], [4.164, 2.67, 11.274], [1.141, 4.42, 7.922], [4.697, 5.555, 5.962], [2.442, 0.582, 12.36], [6.146, 10.306, 15.875], [2.021, 5.082, 5.558], [1.091, 3.98, 6.356], [1.782, 7.587, 11.57], [6.88, 9.248, 14.941], [6.965, 6.523, 7.106], [9.09, 10.076, 9.972], [5.029, 5.742, 9.505], [0.95, 5.971, 9.786], [5.476, 10.496, 8.706], [8.131, 6.847, 9.503], [4.266, 1.364, 6.744], [8.49, 2.088, 7.113], [3.159, 6.142, 6.088], [2.283, 10.496, 5.772], [5.062, 9.069, 9.617], [1.179, 5.241, 12.48], [3.023, 2.71, 10.106], [5.226, 7.397, 9.241], [9.384, 10.019, 6.733], [2.674, 8.983, 6.286], [4.204, 9.258, 6.863], [2.622, 1.268, 6.756], [8.585, 3.684, 6.769], [8.774, 4.814, 7.95], [2.877, 6.382, 7.675], [1.778, 1.734, 9.73], [6.706, 0.15, 6.536], [2.934, 7.616, 5.404], [1.292, 8.655, 7.117], [2.8, 9.568, 12.725], [8.154, 0.487, 7.264], [1.854, 2.555, 6.177], [8.612, 8.978, 11.03], [3.443, 5.333, 9.731], [3.847, 1.348, 12.156], [7.182, 3.724, 12.539], [9.471, 7.399, 7.336], [6.814, 3.732, 10.971], [7.084, 4.106, 6.178], [7.128, 7.158, 11.971], [9.608, 2.471, 10.805], [8.249, 3.267, 10.301], [6.124, 9.046, 13.542], [10.009, 3.853, 5.923], [5.543, 4.683, 8.326], [4.439, 7.581, 12.134], [9.73, 6.67, 11.597], [8.414, 7.381, 11.005], [6.084, 5.166, 10.626], [3.131, 8.423, 11.625], [2.164, 1.002, 8.316], [5.943, 8.239, 12.177], [2.068, 5.464, 8.738], [9.371, 0.867, 10.892], [3.514, 9.097, 10.168], [0.362, 2.555, 9.722], [8.352, 6.4, 7.968], [6.032, 5.204, 6.852], [10.206, 9.215, 9.109], [9.668, 3.69, 23.055], [2.163, 10.551, 22.436], [2.726, 5.319, 20.865], [5.283, 6.081, 21.824], [8.834, 1.448, 16.81], [0.471, 8.728, 20.356], [3.605, 8.951, 22.885], [1.92, 10.26, 18.954], [6.982, 1.138, 19.672], [8.88, 5.727, 19.229], [10.247, 9.034, 24.7], [6.183, 4.122, 21.751], [2.193, 1.956, 24.361], [3.374, 1.914, 22.698], [0.394, 9.111, 18.318], [3.278, 8.613, 20.954], [8.127, 3.248, 17.084], [4.422, 3.733, 22.851], [8.98, 1.771, 22.85], [0.846, 0.413, 20.749], [7.936, 7.594, 19.363], [7.104, 5.107, 23.595], [6.238, 10.798, 21.758], [5.267, 4.033, 19.852], [10.059, 7.384, 22.814], [7.506, 8.097, 24.626], [6.23, 6.971, 23.674], [1.678, 4.026, 18.806], [10.174, 10.526, 22.56], [1.798, 3.906, 22.561], [2.274, 9.002, 24.515], [7.794, 5.106, 20.898], [9.132, 3.839, 18.702], [0.92, 7.277, 24.275], [2.017, 7.166, 22.576], [2.217, 2.015, 20.85], [6.411, 7.618, 20.682], [4.799, 1.636, 21.021], [2.186, 5.381, 24.584], [4.859, 1.272, 16.202], [2.568, 7.092, 19.028], [3.161, 0.352, 15.674], [2.367, 3.826, 16.951], [10.188, 2.126, 21.112], [9.013, 5.594, 22.816], [5.202, 7.012, 19.148], [1.015, 3.648, 20.631], [5.053, 2.401, 14.601], [1.415, 7.04, 20.623], [3.317, 5.527, 22.876], [0.805, 3.739, 24.255], [0.845, 5.154, 16.114], [8.676, 8.894, 23.221], [10.189, 1.774, 24.543], [5.225, 2.064, 19.1], [10.405, 5.532, 20.83], [9.839, 7.422, 15.749], [7.673, 10.687, 23.219], [3.943, 5.523, 19.153], [10.21, 5.565, 24.596], [10.482, 6.879, 18.421], [5.69, 8.742, 22.438], [7.966, 9.497, 21.165], [9.826, 10.658, 19.348], [4.235, 7.117, 23.936], [4.601, 0.375, 23.123], [0.413, 10.285, 15.974], [7.737, 7.228, 22.269], [7.944, 9.94, 19.255], [7.149, 2.406, 22.18], [8.921, 9.3, 17.448], [0.981, 10.624, 24.149], [7.283, 4.509, 14.063], [3.684, 5.238, 17.262], [0.664, 6.771, 16.711], [1.523, 1.248, 13.553], [5.645, 5.037, 14.465], [8.31, 3.496, 15.077], [1.595, 0.9, 15.315], [4.746, 10.809, 18.128], [3.849, 9.002, 18.841], [8.386, 9.86, 14.665], [8.284, 5.947, 14.187], [8.088, 5.554, 17.142], [5.8, 9.415, 19.98], [2.799, 4.064, 14.742], [0.594, 3.88, 13.939], [3.735, 2.495, 17.527], [9.16, 10.431, 16.105], [4.044, 3.921, 12.3], [1.659, 8.176, 16.908], [6.974, 7.85, 15.766], [1.049, 2.484, 15.852], [8.261, 6.684, 15.796], [4.376, 3.89, 14.025], [6.31, 2.586, 17.364]]}, "run_times": ["melt and quench of 2 cells with the learned potential PET-MAD, 64 runs (168 atoms): 2,099 to 6,248 s each on 4 vCPUs (AMD EPYC, Intel Xeon).", "r²SCAN relaxation, 127 runs (168 atoms): 336 to 10,335 s each on 16 vCPUs (AMD EPYC, Intel Xeon).", "HSE06 single point, 4 runs (168 atoms): 605 to 1,280 s each on 16 vCPUs (AMD EPYC, Intel Xeon)."]}